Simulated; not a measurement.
{"formula": "Zn2SnSiAs4", "space_group": "I-4", "property": "point defect", "of": {"defect": "Li on Zn's site", "site": ["Zn", "2c", 0, 0.5, 0.25]}, "method": {"name": "HSE06 supercell at one k-point, with the atoms held where r²SCAN left them after a search in PBEsol, and corrected for its size", "program": "VASP 6.6.1, with our DFT code for the band gap and the permittivities, and pydefect 0.10.1 for the correction", "known_error": "Only two deep acceptors' levels were checked, which were 0.06 and 0.13 eV deeper than measured."}, "notes": ["Charges from +1 to −1 were calculated, in a supercell of 48 atoms whose images lie 10.7 Å apart. There, at one mean-value k-point, away from Γ, VASP relaxed nine defect structures with PBEsol, and then, with r²SCAN, the best at each charge that the defect held. A relaxation stops, often at its first step in the second functional, once it is predicted to gain under 4 meV more in the first or 8 meV in the second, and that gain is counted. One that runs out of steps may have up to 50 meV left. The size correction (after Kumagai and Oba) uses a static permittivity of 14.0 to 14.2 by axis. Of two sites it is on the one that is lowest at a charge of −1, by 0.14 eV in PBEsol. Its other charges were started only there, and on another site its levels may differ.", "Only the nearest neighbours are listed, so longer bonds may be left out.", "A shallow level's depth isn't the hybrid's own, since the model takes its mass and permittivity from the study in r²SCAN."], "caution": "Some of these results are doubtful; see the notes after them.", "structure": {"cell": {"a": 5.733, "c": 11.356}, "sites": [["Zn", "2a", 0, 0, 0], ["Zn", "2c", 0, 0.5, 0.25], ["Sn", "2b", 0, 0, 0.5], ["Si", "2d", 0, 0.5, 0.75], ["As", "8g", 0.2297, 0.2454, 0.8672]], "relaxed_in": "r²SCAN", "starting_structure": "a calculated one from the Open Quantum Materials Database"}, "values": {"host_band_gap_eV": 1.36, "stable_charges": [0, -1], "transition_levels": [{"charges": "0/-1", "above_valence_band_eV": 0.02, "below_conduction_band_eV": 1.34, "kind": "shallow acceptor"}]}, "ground_state": {"method": "r²SCAN", "program": "our DFT code", "energy_above_hull_meV_per_atom": 7, "magnetic_order": "none"}, "notes_on_the_results": {"notes": ["VASP then ran HSE06 on two of the defect's structures and on the perfect cell, with the atoms held. Those are the states that were stable in r²SCAN or might become so, and the hybrid hasn't tested any other charge. The valence-band top is the perfect cell's highest level, moved by r²SCAN's step from its k-point to the true top, and the gap of 1.4 eV is HSE06's by our DFT code. These values leave out spin–orbit coupling, which narrows the ground state's gap by 0.10 eV.", "As the Fermi level rises through the gap, the defect's charge goes from 0 to −1. (0/−1) is shallow: no deeper state of its hole was found, and a hydrogen-like model with a calculated band mass of 0.36 free-electron masses binds it by roughly 0.024 eV. No positive state was found to be stable in the gap.", "Counting from the valence-band top, the study from r²SCAN's energies, in the same gap, has (0/−1) shallow, about 0.024 eV from the valence-band top by a hydrogen-like model.", "At a charge of −1, it has 4 As at 2.47 to 2.49 Å, where Zn had 4 As at 2.48 Å.", "In HSE06 some of the charge is in a band at a charge of 0, so that state is left out.", "These further numbers aren't settled. A state at a charge of 0 isn't counted, since some of the charge is in a band. If it is counted, then by HSE06's own states, at 0 and −1, (0/−1) lies 0.12 eV above the valence-band top. The energy of so spread a hole depends on the cell. At its one k-point, the perfect crystal's highest filled level lies 0.16 eV below the valence-band top, and the hole gains up to 0.12 eV by exchange with itself.", "The remaining notes are on the crystal's structure and ground state.", "At its size, the gap in r²SCAN is typically 20 to 40% too narrow, by our tests, and can be under half the real one."]}, "run_times": {"this_property": ["Our DFT code, r²SCAN single point (8 atoms, 4×4×4 k-mesh): 9 s on 4 vCPUs (AMD EPYC).", "Our DFT code, HSE06 single point with band energies (8 atoms, 75 k-points, bands at 3 k-points): 60 s on 16 vCPUs (AMD EPYC).", "Our DFT code, r²SCAN single point with band energies (8 atoms, 5×5×5 k-mesh, bands at 4 k-points): 12 s on 4 vCPUs (AMD EPYC).", "Our DFT code, r²SCAN DFPT Γ-point phonons, permittivity and Born charges with their ground state (8 atoms, 128 k-points, further k-points of its own for the field's response): 63 s on 16 vCPUs (AMD EPYC).", "pydefect, finite-size charge corrections, 9 runs: 2 s each on 4 vCPUs (AMD EPYC), summing to 18 s.", "Its runs, timed or not, include those on the perfect crystal, and the semilocal search for the defect's structures."]}}